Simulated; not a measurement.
{"title": "SiHCl₃(g) → SiCl₃* + H*, at the two atoms of one dimer (bare Ge and bare Ge) on otherwise H-covered Ge(001)-2×1", "sort": "dissociative adsorption", "process": "epitaxy on Ge from the vapour, or its doping, pretreatment or contamination", "equation": "SiHCl₃(g) → SiCl₃* + H*", "surface": "H-covered Ge(001)-2×1: rows of dimers, eight to a cell. Each dangling bond bears H, except at the reacting site. The site is the two atoms of one dimer (Ge and Ge), which are bare. What it costs to uncover a site isn't counted. In the equation, * marks a group on the surface.", "molecules": ["trichlorosilane"], "series": [{"series": "dissociative adsorption, as the reaction changes (crystal: Ge; face: (001)-2×1; cover of the other sites: H; at the two atoms of one dimer (bare Ge and bare Ge))", "what_changes": "the reaction", "here": "SiHCl₃(g) → SiCl₃* + H*"}, {"series": "dissociative adsorption, as the crystal changes (reaction: SiHCl₃(g) → SiCl₃* + H*; face: (001)-2×1; cover of the other sites: H; site: the two atoms of one dimer)", "what_changes": "the crystal", "here": "Ge, at the two atoms of one dimer (bare Ge and bare Ge)"}, {"series": "dissociative adsorption, as the cover of the other sites changes (reaction: SiHCl₃(g) → SiCl₃* + H*; crystal: Ge; face: (001)-2×1; at the two atoms of one dimer (bare Ge and bare Ge))", "what_changes": "the cover of the other sites", "here": "H"}, {"series": "dissociative adsorption, as the face changes (reaction: SiHCl₃(g) → SiCl₃* + H*; crystal: Ge; cover of the other sites: H)", "what_changes": "the face", "here": "(001)-2×1, at the two atoms of one dimer (bare Ge and bare Ge)"}, {"series": "dissociative adsorption, as the site's atoms change (reaction: SiHCl₃(g) → SiCl₃* + H*; crystal: Ge; face: (001)-2×1; cover of the other sites: H; site: the two atoms of one dimer)", "what_changes": "the site's atoms", "here": "at the two atoms of one dimer (bare Ge and bare Ge)"}], "method": {"slab": "The slab has 7 atomic layers, and was built at the bulk's r²SCAN+rVV10 lattice constants. Its lowest two layers are held, as is the underside's ending of H. The top's reconstruction and cover were chosen, and weren't tested against others. For this record DFT relaxed all but the 64 held atoms of the slab's 158 (Ge₁₁₂H₄₆), in a periodic cell of 16.00 by 16.00 Å at 90° (2.56 nm²) that is 27.5 Å high.", "dft": "Plane-wave PAW DFT in our DFT code, with a cutoff of 510 eV (around which the plane waves fade out), the single k-point (0.25, 0.25), Gaussian smearing of 0.02 eV and a dipole correction. Each gas is one molecule in a box, at the same cutoff. Structures were converged on r²SCAN+rVV10's own forces, to 0.03 eV/Å unless a doubt says otherwise, by our optimiser, in which a learned potential only chooses the next point. Each energy is then a single point with a search for lower electronic states, magnetic ones included. The values in HSE06-D3(BJ), rev-vdW-DF2 and RPBE are such single points on r²SCAN+rVV10's structures, and not those methods' own minima or saddles. RPBE has no dispersion term, so can put a state that dispersion binds, as it does a large adsorbed molecule, far too high.", "search": "Paths were searched with the potential PET-MAD (PET-MAD-S 1.6, learned from r²SCAN without spin), with D3(BJ) added. From 2 choices of reacting atoms it relaxed 96 poses with the bonds half made, tried to climb from 3 of them to saddles, and drove the bonds from 10 other starts, and found 10 paths, repeats included. One of the lowest paths was then tried in DFT. Each saddle has a negative curvature in DFT, and was followed down on both sides. A lower path, or another reaction altogether, may exist. Any barrier between the gas and the path's start wasn't searched for in DFT.", "clusters": "A value “on a cluster” is the slab's in HSE06-D3(BJ), plus the named method's less HSE06-D3(BJ)'s on H13Cl3Ge9Si, which is cut from each structure around the reacting atoms, with H on its 12 cut bonds. A gas is its own cluster. Those runs are our DFT code's, all-electron and scalar-relativistic, with the functionals in x2c-TZVPPall with added diffuse functions, and with no counterpoise correction. Whatever the cluster leaves out, such as most of a molecule's binding by dispersion, stays the hybrid's. As a test of the cut, the change from r²SCAN+rVV10 to HSE06-D3(BJ) in the barrier differs by 0.05 eV between cluster and slab, or 9% of that value.", "zero_point_terms": "They are harmonic, from the vibrations of 11 atoms at and around the reacting bonds, with all the others held. Each is for r²SCAN+rVV10's own states, and needn't suit a method whose value is between others.", "warnings": "The optimiser's points go through the program's interface for dynamics, which can warn of a trajectory's energy whenever the search jumps to an unrelated structure. A real change of electronic state at a given structure shows against its single point, and is then listed as a doubt."}, "known_errors": ["This sort of step missed our check against measurements. Against 3 measured activation energies of hydrides' and HCl's sticking on Si(001) and Ge(001), with zero-point terms added and the lowest of our mechanisms for each, r²SCAN+rVV10 was off by 0.33 eV on average (98% of their mean size), and too low in each. On the same structures the error was 0.26 eV (77%) in HSE06-D3(BJ), 0.21 eV (62%) in rev-vdW-DF2, 0.19 eV (57%) in RPBE. An apparent activation energy of sticking is only a rough measure of the saddle's energy from the gas.", "In 94 random steps of this kind, a second search with two to four times the tries found a path more than 0.1 eV lower, or one with no barrier, in 6, where barriers averaged 1.0 eV. Six slower ones hadn't ended, and neither search can find a mechanism that wasn't among its routes.", "On our structures, mostly of non-metals, VASP's single points repeated 133 of r²SCAN+rVV10's barriers to 0.008 eV on average (1% of their mean size), and 159 reaction energies to 0.012 eV (1%). A finer k-mesh moved such values by under 0.01 eV on average (under 1%), and by 0.17 eV at most.", "Energies are electronic ones, extrapolated to no smearing, with no zero-point, thermal or entropy terms and no spin–orbit coupling. They hold for this slab and coverage, and the slab's size wasn't varied for this case."], "reacting_bonds": {"site_and_mechanism": "SiCl₃ goes to a surface Ge atom and H to the other", "bonds_to_form": ["Si159–Ge12", "H163–Ge11"], "bonds_to_break": ["Si159–H163"]}, "outcome": "One saddle was found on the path.", "values": [{"quantity": "barrier", "definition": "The energy of the saddle less that of the adsorbed complex. The path itself starts 0.09 eV above the latter, and no barrier between those two was calculated.", "eV": {"r²SCAN+rVV10": 0.54, "HSE06-D3(BJ)": 0.59, "rev-vdW-DF2": 0.62, "RPBE": 0.62, "ωB97M-V on a cluster": 0.78}, "agreement": "The slab's 3 methods with dispersion span 0.08 eV, or 15% of r²SCAN+rVV10's value.", "zero_point_term_to_add_eV": {"r²SCAN+rVV10": -0.05}}, {"quantity": "saddle's energy from the gas", "definition": "The energy of the saddle less that of the reactants apart. It's negative where the saddle lies below the gas's level.", "eV": {"r²SCAN+rVV10": 0.14, "HSE06-D3(BJ)": 0.02, "rev-vdW-DF2": 0.25, "RPBE": 0.88, "ωB97M-V on a cluster": 0.23}, "agreement": "The slab's 3 methods with dispersion agree on the sign, and span 0.23 eV, or 164% of r²SCAN+rVV10's value. RPBE, without dispersion, has the same sign as r²SCAN+rVV10.", "zero_point_term_to_add_eV": {"r²SCAN+rVV10": -0.04}}, {"quantity": "reverse barrier", "definition": "The energy of the saddle less that of the path's end.", "eV": {"r²SCAN+rVV10": 2.04, "HSE06-D3(BJ)": 2.11, "rev-vdW-DF2": 1.76, "RPBE": 1.69, "ωB97M-V on a cluster": 2.27}, "agreement": "The slab's 3 methods with dispersion span 0.35 eV, or 17% of r²SCAN+rVV10's value.", "zero_point_term_to_add_eV": {"r²SCAN+rVV10": -0.03}}, {"quantity": "largest rise", "definition": "Each method's own largest rise from one state to a later one, between the reactants and the products, among the states that it calculated. In r²SCAN+rVV10 it's from the adsorbed complex to the saddle.", "eV": {"r²SCAN+rVV10": 0.54, "HSE06-D3(BJ)": 0.59, "rev-vdW-DF2": 0.62, "RPBE": 0.88, "ωB97M-V on a cluster": 0.78}, "agreement": "The slab's 3 methods with dispersion span 0.08 eV, or 15% of r²SCAN+rVV10's value.", "zero_point_term_to_add_eV": {"r²SCAN+rVV10": -0.05}}, {"quantity": "adsorption energy", "definition": "The energy of the adsorbed complex less that of the reactants apart. It's negative where the gas binds, before it reacts. Only places near the reacting sites were searched.", "eV": {"r²SCAN+rVV10": -0.41, "HSE06-D3(BJ)": -0.57, "rev-vdW-DF2": -0.37, "RPBE": 0.26, "ωB97M-V on a cluster": -0.55}, "agreement": "The slab's 3 methods with dispersion agree on the sign, and span 0.20 eV, or 49% of r²SCAN+rVV10's value. RPBE, without dispersion, has the opposite sign to r²SCAN+rVV10.", "zero_point_term_to_add_eV": {"r²SCAN+rVV10": 0.01}}, {"quantity": "reaction energy", "definition": "The energy of the path's end less that of the reactants apart. It's negative where the step releases energy. The product is the minimum in which this path ends, and may not be the lowest.", "eV": {"r²SCAN+rVV10": -1.9, "HSE06-D3(BJ)": -2.09, "rev-vdW-DF2": -1.51, "RPBE": -0.81, "ωB97M-V on a cluster": -2.05}, "agreement": "The slab's 3 methods with dispersion agree on the sign, and span 0.58 eV, or 31% of r²SCAN+rVV10's value. RPBE, without dispersion, has the same sign as r²SCAN+rVV10.", "zero_point_term_to_add_eV": {"r²SCAN+rVV10": 0.0}}], "rate_constants": {"about": "log₁₀ of rates in s⁻¹ over one saddle at one site, by harmonic transition-state theory. Each takes its method's energies, and r²SCAN+rVV10's quantum vibrations of the atoms that the zero-point terms cover, with those under 50 cm⁻¹ raised to that. The spread is that of the methods with dispersion. It isn't the whole error, since tunnelling, other paths, anharmonic motion and the other atoms' entropy are left out. None is given where a barrier is too low for the theory, or from a molecule that the method binds by under 3kT. They haven't been checked against measurements, and aren't rates of growth or etching.", "tables": [{"of": "From the gas over the saddle. It's for a free site and an ideal gas at 1 Torr, and holds while adsorbed molecules mostly desorb again. None is given where they would mostly fill the site.", "rates": [{"celsius": 300, "log10_per_second": {"r²SCAN+rVV10": -0.5, "HSE06-D3(BJ)": 0.6, "rev-vdW-DF2": -1.4, "RPBE": -7.0, "ωB97M-V on a cluster": -1.3}, "spread_in_decades": 2.0}, {"celsius": 400, "log10_per_second": {"r²SCAN+rVV10": -0.2, "HSE06-D3(BJ)": 0.7, "rev-vdW-DF2": -1.0, "RPBE": -5.8, "ωB97M-V on a cluster": -0.9}, "spread_in_decades": 1.7}, {"celsius": 500, "log10_per_second": {"r²SCAN+rVV10": 0.0, "HSE06-D3(BJ)": 0.8, "rev-vdW-DF2": -0.7, "RPBE": -4.9, "ωB97M-V on a cluster": -0.6}, "spread_in_decades": 1.5}]}, {"of": "From the adsorbed complex over the saddle. The molecule can desorb instead, so this doesn't rank gases by how readily they react.", "rates": [{"celsius": 300, "log10_per_second": {"r²SCAN+rVV10": 7.5, "HSE06-D3(BJ)": 7.1, "rev-vdW-DF2": 6.8, "RPBE": null, "ωB97M-V on a cluster": 5.4}, "spread_in_decades": 2.1}, {"celsius": 400, "log10_per_second": {"r²SCAN+rVV10": 8.1, "HSE06-D3(BJ)": 7.8, "rev-vdW-DF2": 7.5, "RPBE": null, "ωB97M-V on a cluster": 6.4}, "spread_in_decades": 1.7}, {"celsius": 500, "log10_per_second": {"r²SCAN+rVV10": 8.6, "HSE06-D3(BJ)": 8.3, "rev-vdW-DF2": 8.1, "RPBE": null, "ωB97M-V on a cluster": 7.1}, "spread_in_decades": 1.5}]}, {"of": "Backwards from the path's end over the saddle.", "rates": [{"celsius": 300, "log10_per_second": {"r²SCAN+rVV10": -4.7, "HSE06-D3(BJ)": -5.4, "rev-vdW-DF2": -2.3, "RPBE": -1.6, "ωB97M-V on a cluster": -6.8}, "spread_in_decades": 4.5}, {"celsius": 400, "log10_per_second": {"r²SCAN+rVV10": -2.0, "HSE06-D3(BJ)": -2.6, "rev-vdW-DF2": 0.0, "RPBE": 0.5, "ωB97M-V on a cluster": -3.8}, "spread_in_decades": 3.8}, {"celsius": 500, "log10_per_second": {"r²SCAN+rVV10": -0.1, "HSE06-D3(BJ)": -0.6, "rev-vdW-DF2": 1.7, "RPBE": 2.2, "ωB97M-V on a cluster": -1.6}, "spread_in_decades": 3.3}]}]}, "states": {"about": "All of these are r²SCAN+rVV10's, unless a key names another method. An atom's number is its place in the cell, and a bonded neighbour is any atom within about 1.3 times the sum of the covalent radii, which at a saddle can be a mere contact. Energies count from the surface before the step, with any arriving gas far away. An imaginary wavenumber is from DFT's curvature along a direction that the optimiser's model gave, so its size is a lower limit. Stiff vibrations are the harmonic ones above 1300 cm⁻¹, of the atoms around the reacting bonds alone. Bader's charges are left out where their basins were doubtful, and on a slab with covalent bonds between like atoms, where their signs can mislead. Löwdin's are on another scale, and are too positive by the electrons that their orbitals miss, as their mean shows. A slab's gap and edges are those of the whole thin slab at its k-points, surface states and underside included, so they aren't the material's own. Those points omit Γ, so they can overstate even the slab's gap, and serve only to compare states. Where a molecule has no bound empty level, its LUMO is a state of its box. The dipole is the whole cell's, and is positive where its positive end is on top.", "in_order": [{"state": "the surface before the step", "is": "a minimum", "bonded_neighbours_Å": {"Ge11": "Ge23 2.43, Ge27 2.44, Ge12 2.50", "Ge12": "Ge11 2.50, Ge28 2.52, Ge24 2.52"}, "loewdin_charges_e": {"Ge11": 0.21, "Ge12": -0.1, "mean of all atoms": 0.03}, "gap_eV": {"r²SCAN+rVV10": 1.12, "HSE06-D3(BJ)": 1.5}, "band_edges_from_the_vacuum_eV": {"r²SCAN+rVV10": {"highest_filled": -5.08, "lowest_empty": -3.97}, "HSE06-D3(BJ)": {"highest_filled": -5.24, "lowest_empty": -3.74}}, "dipole_e_Å": 0.15}, {"state": "the arriving gas", "is": "a molecule of SiHCl₃", "lengths_Å": {"Si159–H163": 1.47}, "stiff_vibrations_per_cm": [2303], "bonded_neighbours_Å": {"Si159": "H163 1.47, Cl162 2.03, Cl160 2.03, Cl161 2.03", "H163": "Si159 1.47"}, "loewdin_charges_e": {"Si159": 1.09, "H163": -0.08, "mean of all atoms": 0.07}, "homo_lumo_gap_eV": {"r²SCAN+rVV10": 7.45, "HSE06-D3(BJ)": 8.21}}, {"state": "the adsorbed complex", "is": "a minimum off the path, the lowest that was found with the gas whole, which may lie at another site", "energy_eV": -0.41, "lengths_Å": {"Si159–H163": 1.47, "Cl160–Ge11": 3.15, "Si159–Ge11": 3.85}, "stiff_vibrations_per_cm": [2296], "bonded_neighbours_Å": {"Ge11": "Ge23 2.44, Ge27 2.45, Ge12 2.52", "Si159": "H163 1.47, Cl162 2.02, Cl161 2.03, Cl160 2.05", "Cl160": "Si159 2.05", "H163": "Si159 1.47"}, "loewdin_charges_e": {"Ge11": 0.2, "Si159": 1.06, "Cl160": -0.18, "H163": -0.09, "mean of all atoms": 0.03}, "gap_eV": {"r²SCAN+rVV10": 1.26, "HSE06-D3(BJ)": 1.64}, "dipole_e_Å": 0.24}, {"state": "the path's start", "is": "a minimum", "energy_eV": -0.32, "lengths_Å": {"Si159–Ge12": 4.15, "H163–Ge11": 2.22, "Si159–H163": 1.49}}, {"state": "the saddle", "is": "a saddle", "energy_eV": 0.14, "lengths_Å": {"Si159–Ge12": 2.87, "H163–Ge11": 1.81, "Si159–H163": 1.59}, "angles_deg": {"H163–Si159–Ge12": 77, "Si159–H163–Ge11": 129}, "imaginary_wavenumber_per_cm": 97, "stiff_vibrations_per_cm": [1489], "bonded_neighbours_Å": {"Ge11": "H163 1.81, Ge23 2.44, Ge27 2.44, Ge12 2.51", "Ge12": "Ge24 2.49, Ge28 2.49, Ge11 2.51, Si159 2.87", "Si159": "H163 1.59, Cl162 2.05, Cl161 2.05, Cl160 2.08, Ge12 2.87", "H163": "Si159 1.59, Ge11 1.81"}, "loewdin_charges_e": {"Ge11": 0.2, "Ge12": -0.14, "Si159": 1.02, "H163": -0.09, "mean of all atoms": 0.03}, "gap_eV": {"r²SCAN+rVV10": 1.44, "HSE06-D3(BJ)": 1.82}, "dipole_e_Å": -0.15}, {"state": "the path's end", "is": "a minimum", "energy_eV": -1.9, "lengths_Å": {"Si159–Ge12": 2.37, "H163–Ge11": 1.54, "Si159–H163": 4.04}, "stiff_vibrations_per_cm": [2060], "bonded_neighbours_Å": {"Ge11": "H163 1.54, Ge23 2.45, Ge27 2.45, Ge12 2.50", "Ge12": "Si159 2.37, Ge28 2.45, Ge24 2.45, Ge11 2.50", "Si159": "Cl160 2.05, Cl162 2.05, Cl161 2.06, Ge12 2.37", "H163": "Ge11 1.54"}, "loewdin_charges_e": {"Ge11": 0.11, "Ge12": -0.07, "Si159": 0.93, "H163": -0.01, "mean of all atoms": 0.03}, "gap_eV": {"r²SCAN+rVV10": 1.77, "HSE06-D3(BJ)": 2.16}, "dipole_e_Å": -0.01}]}, "structures": {"about": "Positions in Å of the reacting groups and the atoms that hold them, with the vacuum along +z. The slab is periodic in its plane, so two bonded atoms may be printed a cell apart. The minima and saddles are r²SCAN+rVV10's.", "the path's start": "Ge11 9.08 8.00 14.97; Ge12 11.49 8.00 15.75; Ge23 8.10 5.96 14.06; Ge24 11.88 6.10 14.13; Ge27 8.10 10.04 14.06; Ge28 11.88 9.90 14.13; Si159 8.26 7.98 18.35; Cl160 6.48 7.96 19.32; Cl161 9.29 9.66 18.79; Cl162 9.33 6.33 18.80; H163 7.97 7.98 16.89", "the saddle": "Ge11 8.96 8.00 14.98; Ge12 11.39 8.00 15.60; Ge23 8.09 5.92 14.04; Ge24 11.90 6.06 14.13; Ge27 8.09 10.08 14.05; Ge28 11.90 9.94 14.13; Si159 9.74 8.02 17.95; Cl160 8.13 8.05 19.28; Cl161 10.64 9.80 18.43; Cl162 10.62 6.25 18.46; H163 8.67 8.00 16.77", "the path's end": "Ge11 8.75 8.00 15.33; Ge12 11.25 8.01 15.29; Ge23 8.12 6.00 14.07; Ge24 11.90 5.99 14.08; Ge27 8.12 10.01 14.07; Ge28 11.87 10.02 14.04; Si159 12.22 8.25 17.44; Cl160 10.87 8.97 18.81; Cl161 13.76 9.61 17.36; Cl162 13.00 6.50 18.16; H163 8.24 8.00 16.78"}, "run_times": ["relaxations with the learned potential PET-MAD and D3(BJ) (158 atoms): 27 s on 8 vCPUs (Intel Xeon).", "search for the step's paths with the learned potential PET-MAD and D3(BJ) (163 atoms): 1,613 s on 16 vCPUs (AMD EPYC).", "r²SCAN+rVV10 relaxation in our DFT code, with the learned potential PET-MAD choosing the steps, 4 runs (158 to 163 atoms): 108 to 928 s each on 16 vCPUs (AMD EPYC, Intel Xeon).", "r²SCAN+rVV10 single point in our DFT code, with a search for lower electronic states, 7 runs (158 to 163 atoms): 236 to 876 s each on 16 vCPUs (AMD EPYC, Intel Xeon).", "r²SCAN+rVV10 relaxation of a molecule in our DFT code, with the learned potential PET-MAD choosing the steps (5 atoms): 15 s on 8 vCPUs (AMD EPYC).", "r²SCAN+rVV10 single point of a molecule in our DFT code, with a search for lower electronic states (5 atoms): 18 s on 8 vCPUs (AMD EPYC).", "r²SCAN+rVV10 search for saddles and their ends in our DFT code, with the learned potential PET-MAD choosing the steps (163 atoms): 1,564 s on 16 vCPUs (AMD EPYC).", "rev-vdW-DF2 single point of a molecule in our DFT code, with a search for lower electronic states (5 atoms): 12 s on 8 vCPUs (AMD EPYC).", "RPBE single point of a molecule in our DFT code, with a search for lower electronic states (5 atoms): 7 s on 8 vCPUs (AMD EPYC).", "HSE06-D3(BJ) single point of a molecule in our DFT code, with a search for lower electronic states (5 atoms): 16 s on 8 vCPUs (AMD EPYC).", "rev-vdW-DF2 single point in our DFT code, with a search for lower electronic states (158 atoms): 143 s on 16 vCPUs (AMD EPYC).", "RPBE single point in our DFT code, with a search for lower electronic states (158 atoms): 138 s on 16 vCPUs (AMD EPYC).", "HSE06-D3(BJ) single point in our DFT code, with a search for lower electronic states (158 atoms): 40 s on one H200.", "rev-vdW-DF2 single points on 3 structures in our DFT code, with a search for lower electronic states (163 atoms): 821 s on 16 vCPUs (Intel Xeon).", "RPBE single points on 3 structures in our DFT code, with a search for lower electronic states (163 atoms): 939 s on 16 vCPUs (Intel Xeon).", "HSE06-D3(BJ) single points on 3 structures in our DFT code, with a search for lower electronic states (163 atoms): 126 s on one H100.", "r²SCAN+rVV10 force constants by finite differences in our DFT code, 4 runs (158 to 163 atoms): 803 to 5,661 s each on 16 vCPUs (AMD EPYC, Intel Xeon, Intel Xeon 6975P-C).", "r²SCAN+rVV10 force constants by finite differences in our DFT code (5 atoms): 65 s on 8 vCPUs (AMD EPYC).", "single points of a molecule or a capped cluster in HSE06-D3(BJ), ωB97M-V, r²SCAN+rVV10, in a triple-zeta basis, in our DFT code, 2 runs (5 to 21 atoms): 5 to 26 s each on 8 vCPUs (AMD EPYC).", "single points of a molecule or a capped cluster in HSE06-D3(BJ), ωB97M-V, r²SCAN+rVV10, in a triple-zeta basis, in our DFT code, 3 runs (26 atoms): 39 to 52 s each on 16 vCPUs (AMD EPYC, Intel Xeon)."]}